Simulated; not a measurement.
{"formula": "AgCdGaTe3", "space_group": "Cm", "property": "Pockels effect", "method": {"name": "r²SCAN perturbation theory for χ⁽²⁾, the Raman tensors and the Born charges, and r²SCAN+rVV10 finite displacements for the vibrations at Γ, in a clamped cell at 0 K and at low optical frequency", "program": "The DFT code, with our own scripts for combining those by Veithen, Gonze and Ghosez's formula", "known_error": "The error of these figures isn't known, since our tests against measurement counted no such run."}, "notes": ["If spin–orbit coupling, which this response leaves out, makes the real gap narrower than r²SCAN's is without it, the electrons' response is probably larger, and if it closes or inverts the gap these values don't hold.", "The remaining notes are on the crystal's structure and ground state.", "The ground state's two gaps alone don't show whether spin–orbit coupling has inverted the bands.", "r²SCAN+rVV10 puts Cu's and Ag's filled d levels too high, so such a compound's gap is typically 0.6 to 1.1 eV too narrow, and can close.", "With spin–orbit coupling a gap in r²SCAN+rVV10 is usually too narrow, unless the bands are inverted, so it needn't be nearer the real one than the gap without."], "values": {"largest_r_pm_per_V": null, "largest_n3r_pm_per_V": null, "largest_n3r_over_the_permittivity_along_the_field_pm_per_V": null}, "structure": {"cell": {"a": 14.825, "b": 4.427, "c": 6.43, "beta": 115.76}, "sites": [["Ag", "2a", 0, 0, 0], ["Cd", "2a", 0.3273, 0, 0.3238], ["Ga", "2a", 0.6592, 0, 0.6402], ["Te", "2a", 0.1593, 0, 0.8831], ["Te", "2a", 0.5006, 0, 0.2534], ["Te", "2a", 0.8247, 0, 0.59]], "relaxed_in": "r²SCAN+rVV10", "starting_structure": "a calculated one, made by putting other elements into a structure from the Materials Project or the Crystallography Open Database and relaxing it with the learned potential PET-OMat"}, "ground_state": {"method": "r²SCAN+rVV10", "program": "dft", "energy_above_hull_meV_per_atom": 22, "magnetic_order": "none"}, "notes_on_the_results": {"notes": ["This run failed a check, so its figures are only in these notes, as calculated, and aren't given as values. In r²SCAN+rVV10 the gap is only 0.30 eV, just under our limit of 0.3 eV, below which a response of third order may be far off. In r²SCAN+rVV10 the least direct gap is only 0.30 eV, under our limit of 0.7 eV, below which a response of third order depends strongly on the gap, and may not be converged. In r²SCAN+rVV10 the least direct gap is only 0.30 eV, just under our limit of 0.3 eV, below which the response to a field may not be converged.", "The electrons' response keeps r²SCAN's own gap, which is about 0.3 eV on its k-mesh, though a mesh can miss the band edges. The cell is clamped, as above its acoustic resonances, so the part that a piezoelectric strain adds is left out.", "r in pm/V, with its electrons' and its ions' parts in brackets, and x along a, y along b and z normal to both: r₁₁ = −11.2 (−11.5, +0.31), r₃₁ = +6.79 (+5.94, +0.85), r₅₃ = +6.56 (+6.05, +0.52), r₂₃ = −6.15 (−3.47, −2.67), r₂₁ = +6.12 (+4.80, +1.33), r₃₃ = +5.38 (+5.79, −0.40), and the other independent entries are smaller.", "The largest coefficient for any polarisation of the light and direction of the field is 11.7 pm/V, for light polarised at θ = 81° from z and φ = 180° from x, and a field at θ = 88° from z and φ = 180° from x. The clamped permittivity along that field is 11.6.", "Of that coefficient, taken as positive, the electrons give +12.0 pm/V and the ions −0.28. The ions' largest parts come from the vibrations at 204 cm⁻¹ (−0.71 pm/V, with its kinetic energy 69% on Ga and 30% on Te), 155 cm⁻¹ (−0.60 pm/V, with 54% on Te and 41% on Cd) and 105 cm⁻¹ (+0.36 pm/V, with 51% on Te, 27% on Ag and 18% on Cd).", "The electrons' refractive index n at low frequency is 3.052 for light polarised at θ = 58° from z and φ = 0° from x; 3.092 at θ = 32° from z and φ = 180° from x; 3.186 along b (x lies along a, and z is normal to a and b). A field E changes the refractive index n by −n³rE/2.", "The product n³r reaches 337 pm/V, for about the same light and field as r.", "The ratio of n³r to the clamped permittivity along the field reaches 29.0 pm/V, for about the same light and field as r."]}, "run_times": {"this_property": ["r²SCAN DFPT Raman tensors and χ⁽²⁾ with their ground state (6 atoms, 100 k-points, 1,183-point k-mesh for the density and further k-points of its own for the field's response): 20 min on 16 vCPUs (AMD EPYC).", "r²SCAN+rVV10 finite-difference Γ-point phonons with their ground state (6 atoms, 192 k-points): 5.5 min on 4 vCPUs (Intel Xeon 6975P-C).", "r²SCAN DFPT permittivity and Born charges with their ground state (6 atoms, 192 k-points, further k-points of its own for the field's response): 4.8 min on 4 vCPUs (Intel Xeon 6975P-C).", "Together these used 6.1 vCPU-hours."]}}